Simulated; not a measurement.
{"formula": "MgZrCu2", "space_group": "Fm-3m", "property": "orbital make-up of the electronic states", "method": {"name": "r²SCAN, with Löwdin's projections of the states", "program": "our DFT code", "known_error": "In our tests on 61 crystals, our DFT code and VASP agreed within 0.05 eV on a centre and 1 point on a share nine times in ten, but another choice of orbitals often changes a share by 10 to 60% of itself, and typically moves a centre by 0.1 eV, or by 0.3 for an early metal's d and 0.7 for a metal's p."}, "notes": ["Our DFT code projects the states on free atoms' orbitals, made orthogonal by Löwdin's method, and our own script averages over energy, so counts and shares are approximate.", "A shell's centre is the mean energy of the middle 80% of its filled states, over all its element's atoms, and its marks are the means around their 10% and 90% points. Its count includes its share of the bonds, so a formally empty shell has one too.", "Energies are from the Fermi level, and states are counted down to −12 eV, or −17 for Zr 4d. A shell may have gaps between its marks, so its centre is a mean and needn't be a level. Weight in a distant band can pull a mark far out, and the centre too.", "Densities of states are of both spins, and are converged to about 5%, except beside narrow peaks and in dips. Those at the Fermi level are averaged over about 0.1 eV, so beside a steep edge they take in its tail.", "The rest of the states lies in shells that aren't named, such as most elements' outer s, or in no orbital, as between the atoms. Most metals' empty p shells aren't projected on, so their neighbours' counts and shares take in part of that weight."], "values": {"filled_shells": {"Zr 4d": {"electrons_per_atom": 3.6, "centre_eV": -1.98, "lower_mark_eV": -4.3, "upper_mark_eV": -0.3}, "Cu 3d": {"electrons_per_atom": 9.7, "centre_eV": -3.23, "lower_mark_eV": -3.9, "upper_mark_eV": -2.5}}, "states_at_the_fermi_level_per_eV_per_atom": 0.39, "mean_states_per_eV_per_atom_in_ranges_from_the_fermi_level": {"−1.5 to 0 eV": 0.57, "−0.3 to 0 eV": 0.63, "0 to 0.3 eV": 0.3, "0 to 1.5 eV": 0.34}, "shares_at_the_fermi_level_percent": {"Zr 4d": 55, "Cu 3d": 12, "the rest": 33}, "states_at_the_fermi_level_per_eV_per_atom_of_its_element": {"Zr 4d": 0.87, "Cu 3d": 0.096}}, "structure": {"cell": {"a": 6.347}, "sites": [["Mg", "4a", 0, 0, 0], ["Zr", "4b", 0.5, 0.5, 0.5], ["Cu", "8c", 0.25, 0.25, 0.25]], "relaxed_in": "r²SCAN", "starting_structure": "a calculated one from the Open Quantum Materials Database"}, "ground_state": {"method": "r²SCAN", "program": "our DFT code", "energy_above_hull_meV_per_atom": 0, "magnetic_order": "none"}, "notes_on_the_results": {"notes": ["Within 1.5 eV of the Fermi level the density of states, per eV and atom and averaged over about 0.1 eV, is highest (0.86) at −0.30 eV. It stays above half of that from −1.18 to −0.03 eV. Within 1.5 eV of the Fermi level it is lowest (0.25) at +0.35 eV."]}, "run_times": {"this_property": ["Our DFT code, r²SCAN single point with density of states (4 atoms, 10×10×10 k-mesh, 18×18×18 k-mesh for the density of states): 13 s on 4 vCPUs (AMD EPYC)."]}}